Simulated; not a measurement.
{"formula": "La5AuTe4", "space_group": "I4/m", "property": "Mössbauer parameters", "of": {"nucleus": "197Au"}, "method": {"name": "r²SCAN+rVV10", "program": "dft", "known_error": "Those of linear gold(I) were 11 to 38% too small, and those of square-planar gold(III) up to 1.9 mm/s off, most of all where the measured one is near zero."}, "notes": ["Spin–orbit coupling is left out, which can move the gradients at and beside Au and Te. In our tests it moved some heavy elements' by next to nothing, and Bi's in Bi₂Se₃ by over half.", "The line was fitted to shifts from −1.47 to +2.45 mm/s, so one outside that range may be further off."], "structure": {"cell": {"a": 10.124, "c": 6.449}, "sites": [["La", "2a", 0, 0, 0], ["La", "8h", 0.2134, 0.4017, 0], ["Au", "2b", 0, 0, 0.5], ["Te", "8h", 0.0932, 0.696, 0]], "relaxed_in": "r²SCAN+rVV10", "starting_structure": "a calculated one from the Alexandria database"}, "values": {"sites": {"Au": {"isomer_shift_mm_per_s": null, "quadrupole_splitting_mm_per_s": -2.39, "Vzz_1e21_V_per_m2": -22.5, "asymmetry": 0, "Vzz_axis": "along c (towards a neighbouring La)"}}}, "ground_state": {"method": "r²SCAN+rVV10", "program": "dft", "energy_above_hull_meV_per_atom": 8, "magnetic_order": "none"}, "notes_on_the_results": {"notes": ["The parameters are for atoms at rest. Velocities are for the γ ray of 77.3 keV. The splitting has the sign of eQVzz, for the ground level's tabulated quadrupole moment Q of +547 mb (Stone, IAEA, INDC(NDS)-0833, 2021).", "At Au the isomer shift comes out as +7.81 mm/s.", "By Löwdin's projections in the DFT code, Au's d orbitals hold 9.54 electrons, and dxy + dx²−y² − (dxz + dyz)/2 − dz² is −0.03, with z along the axis of Vzz. These counts move charge from anions to cations, so they compare only between sites with like neighbours, and to about 0.03 electron. A positive imbalance makes Vzz more positive, but uneven p orbitals, which aren't counted, often outweigh it.", "The isomer shift is against a source in Pt, from the density at the nucleus by a straight line that is fitted to the measured shifts of 12 sites. It misses those by nearly a fifth of their range, so the shift isn't given as a value."]}, "run_times": {"this_property": ["r²SCAN+rVV10 single point with electric field gradients (10 atoms, 1,215 k-points): 2.8 min on 4 vCPUs (Intel Xeon).", "r²SCAN+rVV10 single point with electric field gradients on a coarser k-mesh as a check (10 atoms, 640 k-points): 2.4 min on 4 vCPUs (Intel Xeon).", "r²SCAN+rVV10 single point (10 atoms, 256 k-points): 16 s on 16 vCPUs (AMD EPYC).", "Together these used 25 vCPU-minutes."]}}